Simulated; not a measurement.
{"formula": "MnCr2S4", "space_group": "C2/m", "property": "quasiparticle band gap", "method": {"name": "G₀W₀ from r²SCAN, without phonons or spin–orbit coupling, but for the values that name the coupling", "program": "VASP 6.6.1", "known_error": "In our tests on 16 magnetic insulators of 3d metals, G₀W₀ from r²SCAN missed the measured gap, mostly an optical one, by 0.35 eV on average and by 1.1 at worst, and was usually too narrow."}, "notes": ["Whether the gap is direct is judged in the zone of the magnetic cell, which is twice as large as the crystal's primitive cell and folds its bands.", "VASP gives the quasiparticle levels, in the ground state's magnetic order, and our own scripts extrapolate them in k-points and basis and interpolate them between k-points.", "The remaining notes are on the crystal's structure and ground state.", "A real form can lie above another if it is made at high pressure or temperature. DFT can also misrank two forms, as r²SCAN puts rutile above anatase, and hcp Co above bcc.", "r²SCAN can choose the wrong magnetic order, or give one to a crystal that really has none."], "structure": {"cell": {"a": 13.149, "b": 3.504, "c": 5.971, "beta": 117.55}, "sites": [["Mn", "2a", 0, 0, 0], ["Cr", "4i", 0.2571, 0, 0.2411], ["S", "4i", 0.1299, 0, 0.7982], ["S", "4i", 0.3597, 0, 0.6995]], "relaxed_in": "r²SCAN", "starting_structure": "a calculated one from the Materials Project"}, "values": {"band_gap_eV": 1.68, "gap_type": "indirect, but nearly direct", "least_direct_gap_eV": 1.75, "numerical_error_eV": 0.17, "band_gap_with_spin_orbit_eV": 1.68, "band_gap_in_r²SCAN_eV": 0.99, "quasiparticle_weight_at_valence_top": 0.75, "quasiparticle_weight_at_conduction_bottom": 0.69}, "ground_state": {"method": "r²SCAN", "program": "our DFT code", "energy_above_hull_meV_per_atom": 32, "band_gap_eV": 0.98, "magnetic_order": "antiferromagnetic"}, "notes_on_the_results": {"notes": ["By their charge within the atoms' spheres, at the nearest k-points that were calculated, the states at the top are 38% S p and 29% Mn d, and those at the bottom 54% Cr d and 13% Mn d. In these runs r²SCAN's own gap is 0.99 eV. The electrons' permittivity ε∞, in the RPA on r²SCAN's orbitals, is 9.6 on the finest mesh. The quasiparticles' weights Z are 0.75 at the top and 0.69 at the bottom.", "Convergence: meshes of 3 and 24 k-points, with the screening and the empty bands cut off at 100 eV, put the two edge states 1.84 eV apart. Extrapolating the mesh changes that by 0.00 eV, and extrapolating the basis by −0.16 eV. These steps are numerical, and only their sum is G₀W₀'s gap. The basis's effect was found on a coarse mesh, in the chemical cell with parallel spins, with cutoffs of up to 400 eV, and carried to these states by a fit on their orbitals. The gap's numerical error is about ±0.17 eV, mostly from the basis.", "With spin–orbit coupling and the spins along c, the gap is 1.68 eV. The shifts are those of like states in self-consistent r²SCAN+U, at the edges' k-points and others near them in energy. That run has a U of 4 eV, starts from the collinear filling of the d orbitals, and tries no other.", "The remaining notes are on the crystal's structure and ground state.", "The crystal lies 32 meV per atom above another structure of this formula, a measured one (COD 9012044) in space group Fd-3m."]}, "run_times": {"this_property": ["Our DFT code, r²SCAN single point with band energies (14 atoms, 240 k-points, bands at 6 k-points, spin-polarised): 11 s on 16 vCPUs (Intel Xeon)."]}}